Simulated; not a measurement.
{"formula": "Sc2ZrPt2", "space_group": "P4/mbm", "property": "relaxed structure and formation energy", "method": {"name": "r²SCAN", "program": "our DFT code", "known_error": "On alloys and other crystals with few anions or none in our tests, it missed measured formation enthalpies by 0.05 eV per atom and volumes by 1.5% on average. Its competing phases and elements may have used any of our builds. Put on one zero, their energies agreed within 0.13 meV per atom in nine of ten, but about one magnetic run in fifty ended in another state."}, "notes": ["A learned potential took the relaxation's first steps, and DFT finished it. No distortion of lower symmetry was looked for, except any that an order of spins or orbitals brings, so the crystal may be unstable against one.", "The values with spin–orbit coupling rest on a further run, with no atom moved. All the others leave it out. In our tests on six compounds, our DFT code and VASP differed by 0.01 eV per atom on average in the coupling's effect on the formation energy.", "The hull is built from a list of measured and predicted phases of these elements, in the same method. Most of those were relaxed by a learned potential and then loosely by DFT, which in a few left the potential's cell as it was.", "In our tests the cohesive energies of 22 transition metals missed by 0.4 eV per atom on average, and a compound carries its elements' errors in proportion.", "The states at the Fermi level are averaged over about 0.1 eV.", "The formation energy is relative to hcp Sc (ferromagnetic in r²SCAN, unlike the real metal; the moments lower that metal by about 40 meV per Sc atom), ω-Zr (lower in r²SCAN than its usual form) and fcc Pt.", "Our list of phases has no other structure of this formula, so none was compared."], "structure": {"cell": {"a": 7.272, "c": 3.728}, "sites": [["Sc", "4g", 0.1621, 0.6621, 0], ["Zr", "2b", 0, 0, 0.5], ["Pt", "4h", 0.362, 0.862, 0.5]], "relaxed_in": "r²SCAN", "before_relaxation": {"source": "a calculated one from the Alexandria database", "space_group": "P4/mbm", "cell": {"a": 7.337, "c": 3.701}, "sites": [["Sc", "4g", 0.1622, 0.6622, 0], ["Zr", "2b", 0, 0, 0.5], ["Pt", "4h", 0.3624, 0.8624, 0.5]]}}, "values": {"formation_energy_eV_per_atom": -1.013, "energy_above_hull_meV_per_atom": 102, "cohesive_energy_eV_per_atom": 6.03, "band_gap_eV": 0.0, "states_at_fermi_level_per_eV_per_atom": 0.88, "unenhanced_sommerfeld_coefficient_mJ_per_K2_per_mol_of_atoms": 2.08, "density_g_per_cm3": 9.62, "volume_Å3_per_atom": 19.71, "magnetic_order": "none", "formation_energy_with_spin_orbit_eV_per_atom": -1.003, "band_gap_with_spin_orbit_eV": 0.0, "states_at_fermi_level_with_spin_orbit_per_eV_per_atom": 0.94, "dimensions_of_bonding": 3, "is_polar": false, "nearest_neighbours_Å": {"Sc–Pt": 2.77, "Zr–Pt": 2.82}, "neighbours": {"Sc": "6 Pt (2 at 2.77 and 4 at 2.88 Å), 4 Zr at 3.30 Å and 1 Sc at 3.33 Å", "Zr": "4 Pt at 2.82 Å, 8 Sc at 3.30 Å and 2 Zr at 3.73 Å", "Pt": "6 Sc (2 at 2.77 and 4 at 2.88 Å), 2 Zr at 2.82 Å and 1 Pt at 2.84 Å"}, "lowest_mixture_of_other_formulas": [{"formula": "ScZrPt", "space_group": "Pnma", "share_of_atoms": 0.6, "formation_energy_eV_per_atom": -0.979, "structure_is_from": "our own calculations"}, {"formula": "ScPt", "space_group": "Cmcm", "share_of_atoms": 0.4, "formation_energy_eV_per_atom": -1.32, "structure_is_from": "OQMD"}], "energy_above_that_mixture_meV_per_atom": 102}, "notes_on_the_results": {"notes": ["The ScPt in the mixture lies 15 meV per atom below a measured form, which is in space group Pm-3m (COD 1523662).", "No lower state came from starting with parallel or opposed spins."]}, "run_times": {"relaxation_and_ground_state": ["The learned potential PET-MAD, first guess at the structure, which DFT may not use (10 atoms): 16 s on 4 vCPUs (AMD EPYC).", "Our DFT code, r²SCAN single point, 11 runs (10 atoms): from 9 s (63 k-points, spin-polarised) to 30 s (160 k-points, spin-polarised, light settings) on 4 vCPUs, summing to 3.0 min.", "Our DFT code, r²SCAN single point, 7 runs (spin-polarised, light settings): from 7 s (10 atoms, 160 k-points) to 24 s (20 atoms, 96 k-points) on 16 vCPUs, summing to 87 s.", "Our DFT code, r²SCAN relaxation (10 atoms, 192 k-points, 6 steps): 13 s on 4 vCPUs (AMD EPYC).", "Our DFT code, r²SCAN single point with band energies (10 atoms, 216 k-points, bands at 138 k-points): 20 s on 16 vCPUs (Intel Xeon).", "Our DFT code, r²SCAN single point with density of states (10 atoms, 108 k-points, 864-point k-mesh for the density of states): 15 s on 4 vCPUs (Intel Xeon).", "Our DFT code, r²SCAN+SOC single point with density of states (10 atoms, 108 k-points, 864-point k-mesh for the density of states): 14 s on 16 vCPUs (AMD EPYC).", "Together these used 47 vCPU-minutes."]}}